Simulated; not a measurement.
{"formula": "Ba3Ge4", "space_group": "Cmmm", "property": "pair of antisites", "of": {"defect": "Ba and Ge on each other's sites", "ends_as": "another defect, in which an exchanged atom lies far from the site that it was given", "charge": 0}, "method": {"name": "r²SCAN supercell, relaxed in a fixed cell", "program": "dft", "known_error": "It wasn't checked against measurement; in our tests larger cells changed it by up to 0.52 eV, and may change it by more where the two atoms aren't neighbours or leave their sites."}, "notes": ["Two nearby atoms of unlike elements, from among Ba and Ge, were exchanged in a supercell of 84 atoms that repeats every 12.2 Å, and all atoms were relaxed in the fixed cell.", "This functional tends to spread electrons that may really be localised, with a distortion and a deep level, and no starting structure was made to localise a single one.", "Only the neutral defect was calculated, though in a crystal with a gap a charged one may cost less.", "An element's sites are numbered in the order in which the structure lists them."], "caution": "The crystal's structure or ground state is in some doubt; see the notes after the results.", "values": {"energy_to_exchange_two_nearby_atoms_eV": 2.63}, "structure": {"cell": {"a": 11.826, "b": 12.288, "c": 12.175}, "sites": [["Ba", "4g", 0.1624, 0, 0], ["Ba", "4j", 0, 0.3419, 0.5], ["Ba", "4k", 0, 0, 0.3248], ["Ba", "4l", 0, 0.5, 0.1604], ["Ba", "8m", 0.25, 0.25, 0.2561], ["Ge", "8n", 0, 0.2071, 0.1385], ["Ge", "8o", 0.3023, 0, 0.3492], ["Ge", "8p", 0.1386, 0.2971, 0], ["Ge", "8q", 0.1952, 0.1036, 0.5]], "relaxed_in": "r²SCAN", "starting_structure": "a measured one from the Crystallography Open Database"}, "ground_state": {"method": "r²SCAN", "program": "dft", "energy_above_hull_meV_per_atom": 0, "magnetic_order": "none"}, "notes_on_the_results": {"notes": ["The cheapest pair that stays exchanged is Ba2–Ge4 (3.73 Å), whose exchange takes 2.63 eV.", "The exchanged Ge ends 1.4 Å and the exchanged Ba ends 1.8 Å from the site that it was given, so the energy is that of what the swap turns into, and not of a plain pair of antisites. The distances that shorten by 0.4 Å or more, to under 3.6 Å, are 2 Ba–Ge from 3.78 to 3.31 Å, 1 Ba–Ge from 3.89 to 3.42 Å, 1 Ge–Ge from 3.67 to 2.55 Å and 2 Ge–Ge from 3.55 to 2.58 Å. In all, 1 Ge and 1 Ba move by 1.4 to 1.8 Å.", "The crystal's gap in r²SCAN is 0.09 eV, and the swap leaves 2.0 electrons in the conduction band or near it. Electrons or holes crowd the band of so small a cell, and an estimate of that, 0.06 eV, has been taken off the energy. Even so, the swap's energy can lie 0.5 eV from a lone one's.", "A learned potential (PET-OMat) gave DFT its first guesses, and found no other low minimum by pushing the atoms around this pair, leaving aside any in which it goes back. Also relaxed: Ba3–Ge1 (3.41 Å), 0.26 eV higher; Ba4–Ge2 (6.41 Å), 0.27 eV higher; another Ba4–Ge2 (6.41 Å), 0.27 eV higher. Ba1–Ge3 (3.43 Å), Ba5–Ge2 (3.33 Å), Ba5–Ge3 (3.43 Å), Ba5–Ge4 (3.53 Å), Ba2–Ge2 (3.55 Å), Ba4–Ge1 (3.61 Å), Ba1–Ge1 (3.61 Å), Ba3–Ge4 (3.39 Å), Ba5–Ge1 (3.33 Å), Ba1–Ge3 (3.66 Å), Ba4–Ge3 (3.57 Å) and Ba4–Ge2 (3.28 Å) don't count, since on relaxing one of the two atoms goes back to its own site. But the exchange of Ba1–Ge3 (3.43 Å) then leaves another defect, with an atom of Ge 2.4 Å from the nearest Ge site. That takes only about 2.0 eV, on the relaxation's k-points and with no further check, so the crystal may disorder more easily than its swap suggests. Further pairs were relaxed only with that potential, which puts Ba5–Ge4 (5.30 Å), Ba1–Ge4 (6.23 Å), Ba5–Ge3 (5.58 Å) and 18 more higher, though it can misrank them.", "The remaining notes are on the crystal's structure and ground state.", "In r²SCAN, a gap as narrow as this crystal's is often half the real one, or less."]}, "run_times": {"this_property": ["The learned potential PET-OMat, relaxations of a supercell with an antisite pair, 2 runs (84 atoms): 85 s (14 defect positions) and 89 s (23 defect positions) on 16 vCPUs.", "r²SCAN relaxation in a fixed cell, 22 runs (84 atoms, 6 k-points): from 43 s (5 steps) to 15 min (spin-polarised, 13 steps) on 16 vCPUs, summing to 1.9 h.", "r²SCAN single point, 35 runs: from 9 s (28 atoms, 81 k-points) to 7.4 min (84 atoms, 6 k-points, spin-polarised) on 16 vCPUs, summing to 2.1 h.", "r²SCAN single point (28 atoms, 18 k-points): 29 s on 4 vCPUs (Intel Xeon).", "Together these used 63 vCPU-hours.", "Its runs, timed or not, include those on the perfect crystal."]}}